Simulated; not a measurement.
{"formula": "Ba2CrTaS6", "space_group": "Fm-3m", "property": "effective masses", "method": {"name": "r²SCAN without spin–orbit coupling or phonons, as the bare bands' conductivity masses, averaged over each edge's carriers at 300 K", "program": "The DFT code and BoltzTraP2 26.3.1", "known_error": "We have no test on magnets, whose masses depend strongly on the functional."}, "notes": ["The distance to the next band is the least at one k-point, among the states within 0.1 eV of the edge.", "Spin–orbit coupling on its heavy atoms can change the masses markedly.", "Spin–orbit coupling splits a degenerate valence top, and in our tests on nine cubic crystals made the holes' density-of-states mass 1.8 times lighter.", "The moments are held in their order, which a real crystal may have lost at 300 K. Another order, even of nearly the same energy, can halve or double a heavy mass.", "The remaining notes are on the crystal's structure and ground state.", "With spin–orbit coupling a gap in r²SCAN is usually too narrow, so it needn't be nearer the real one than the gap without.", "r²SCAN can choose the wrong magnetic order, or give one to a crystal that really has none."], "caution": "The crystal's structure or ground state is in some doubt; see the notes after the results.", "values": {"electron_mass_mₑ": 0.6, "electron_density_of_states_mass_mₑ": 1.9, "effective_density_of_conduction_states_at_300_K_per_cm3": 6.3e+19, "distance_to_the_next_conduction_band_of_its_spin_eV": 0.0, "hole_mass_mₑ": 0.85, "hole_density_of_states_mass_mₑ": 2.5, "effective_density_of_valence_states_at_300_K_per_cm3": 9.6e+19, "distance_to_the_next_valence_band_of_its_spin_eV": 0.0}, "structure": {"cell": {"a": 9.645}, "sites": [["Ba", "8c", 0.25, 0.25, 0.25], ["Cr", "4a", 0, 0, 0], ["Ta", "4b", 0.5, 0.5, 0.5], ["S", "24e", 0.2486, 0, 0]], "relaxed_in": "r²SCAN", "starting_structure": "a calculated one from the Open Quantum Materials Database"}, "ground_state": {"method": "r²SCAN", "program": "dft", "energy_above_hull_meV_per_atom": 85, "magnetic_order": "antiferromagnetic"}, "notes_on_the_results": {"notes": ["Two bands of one spin meet at the conduction bottom, to within 5 meV.", "Three bands of one spin meet at the valence top, to within 5 meV.", "The magnetic cell is twice as large as the crystal's primitive cell. That folds the bands, so the next band can be the same one, brought from another wavevector.", "The remaining notes are on the crystal's structure and ground state.", "Without a U, the gap in r²SCAN of a compound with moments on an open d shell can be several times too narrow."]}, "run_times": {"this_property": ["r²SCAN single point with band energies, 6 runs (20 atoms, 108 k-points, spin-polarised): from 23 s (bands at 16 k-points) to 1.9 min (bands at 320 k-points) on 16 vCPUs (Intel Xeon), summing to 7.5 min.", "BoltzTraP2, band interpolation and Boltzmann transport (20 atoms, 22 bands, 613 irreducible k-points): 15 s on 4 vCPUs (AMD EPYC).", "Together these used 2.0 vCPU-hours."]}}